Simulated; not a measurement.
{"formula": "Tl4CrBr6", "space_group": "P4/mnc", "property": "magnetic ordering temperature, exchange couplings and magnons", "method": {"name": "r²SCAN+U+rVV10 (U = 1 eV on Cr) fit to collinear orders' energies, with a classical Monte Carlo", "program": "The DFT code and UppASD 6.0.2", "known_error": "On oxides and fluorides with a U it was mostly too low, and came within a quarter of the measured ordering temperature for 7 of 9 in our first test but only 1 of 11 in a second, where it gave 0.1 to 2 times the measured one, and it was far too high for a ferromagnetic iodide."}, "notes": ["These values belong to the calculated collinear order, which may well not be the real one, and another order would have others.", "The couplings are from the energies of collinear orders, with the relaxed crystal held. 12 runs were made, in cells of up to 44 atoms. The k-meshes have 8 to 27 points.", "The model leaves out anisotropy, which can hold a collinear order against a small gain.", "The Curie–Weiss temperature is much rougher than an ordering temperature, and can have the wrong sign where couplings compete.", "A coupling's neighbours are the number of such pairs that an atom of its first site has, on average.", "With the same couplings, quantum spins S would have mean-field and Curie–Weiss temperatures (S + 1)/S times as large as these classical ones.", "With a U the couplings and magnons may still be too strong. Classical spins order too low, which can hide that in the temperature.", "The values leave out spin–orbit coupling.", "The remaining notes are on the crystal's structure and ground state.", "In our tests on five chlorides and bromides, the gap in r²SCAN with a U was up to 1.5 eV too narrow.", "r²SCAN+U+rVV10 can choose the wrong magnetic order, or give one to a crystal that really has none."], "caution": "Some of these results are doubtful; see the notes after them.", "values": {"neel_temperature_K": null, "mean_field_temperature_K": null, "curie_weiss_temperature_K": -4.4, "model_keeps_the_order": false, "magnon_bandwidth_meV": null, "mean_spins_with_what_they_induce_μB": {"Cr": 4.0}, "chief_couplings": [{"pair": "Cr–Cr", "distance_Å": 7.59, "neighbours": 8, "spins": "opposed", "J_meV": -0.05}, {"pair": "Cr–Cr", "distance_Å": 8.6, "neighbours": 4, "spins": "parallel", "J_meV": -0.07}, {"pair": "Cr–Cr", "distance_Å": 9.1, "neighbours": 2, "spins": "parallel", "J_meV": -0.21}]}, "structure": {"cell": {"a": 8.595, "c": 9.099}, "sites": [["Tl", "8g", 0.1445, 0.6445, 0.25], ["Cr", "2a", 0, 0, 0], ["Br", "4e", 0, 0, 0.2785], ["Br", "8h", 0.1389, 0.2957, 0]], "relaxed_in": "r²SCAN+U+rVV10 (U = 1 eV on Cr)", "starting_structure": "a calculated one from the Alexandria database"}, "ground_state": {"method": "r²SCAN+U+rVV10", "program": "dft", "energy_above_hull_meV_per_atom": 0, "magnetic_order": "antiferromagnetic", "kind_of_order_is_decided_in_this_method": false}, "notes_on_the_results": {"notes": ["They are fitted to E = −Σ J e·e over pairs of unit vectors, so a positive J favours parallel spins. There are 3 couplings, out to 9.1 Å, which take in those of longer bonds. The fit misses the energies by 0.01 meV per spin, where those energies span 0.92 meV per spin. One of the orders lies 0.50 meV per spin below the calculated order.", "All of one atom's couplings add up to: Cr −0.29 meV. In such a sum each counts as positive where it favours this order. In the model, parallel spins lie 0.42 meV per spin above this order, with the structure held.", "Cooled in UppASD, the model ends in a spiral or canted state, 0.50 meV per spin below this order. In that state the Cr–Cr pairs at 8.60 Å that are parallel in this order have a mean cosine of −1.00, and the Cr–Cr pairs at 9.10 Å that are parallel in this order have a mean cosine of −1.00.", "In a classical Monte Carlo (UppASD) the cooled state orders at 1.8 K, against 2.7 K in mean field. Since that state isn't the collinear order that was calculated, neither of its temperatures is given as a value. The order's stiffness depends on distant couplings, which stand in for all longer ones, so the Monte Carlo's figure is rough.", "The remaining notes are on the crystal's structure and ground state.", "The magnetic order is undecided, since the lowest states are too close to rank with confidence. The spins lie 7.6 Å or more apart and hardly couple, so they would be paramagnetic at all but the lowest temperatures.", "The gap depends on the order: in r²SCAN+U+rVV10 and on the same k-points, another state, with a net moment of 4.0 μB per formula unit, has a gap that is 0.23 eV narrower."]}, "run_times": {"this_property": ["r²SCAN+U+rVV10 single point, 12 runs (spin-polarised): from 11 s to 32 s (both of those: 44 atoms, 8 k-points) on 16 vCPUs, summing to 3.9 min.", "UppASD, classical Heisenberg Monte Carlo temperature scan with the model's ground state (2 spins and 14 couplings per cell, supercells of some thousands of spins): 27 s on 16 vCPUs (AMD EPYC).", "Together these used 70 vCPU-minutes."]}}